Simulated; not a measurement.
{"formula": "LaZn2AlSi", "space_group": "Imm2", "property": "Bader charges", "method": {"name": "r²SCAN, with Bader's analysis of the density", "program": "our DFT code", "known_error": "In our tests on over 100 crystals, our DFT code's and VASP's mean charges of an element differed by 0.01 e in the median, and by about 0.3 e at most, in perchlorates, where our DFT code's match a calculation with all the electrons."}, "notes": ["Sites are numbered by element in the order of the structure's list, and are given only where an element's atoms differ by 0.05 e or more.", "A Bader charge is not an oxidation state: in a salt it's usually smaller, and in an alloy it also counts how the atoms share the space.", "Our own script averages the atoms' charges, and gives any maximum of the density on a bond between two like atoms of a non-metal or metalloid to those atoms.", "Electrons between the atoms, as in an electride, count as an atom's unless the density has a maximum there."], "values": {"mean_charges_e": {"La": 1.42, "Zn": -0.54, "Al": 1.15, "Si": -1.5}, "charges_of_unlike_sites_e": {"Zn1": -0.91, "Zn2": -0.17}, "mean_basin_volumes_Å3": {"La": 22.4, "Zn": 18.2, "Al": 11.7, "Si": 24.8}}, "structure": {"cell": {"a": 4.239, "b": 4.236, "c": 10.611}, "sites": [["La", "2a", 0, 0, 0], ["Zn", "2a", 0, 0, 0.3779], ["Zn", "2b", 0, 0.5, 0.2476], ["Al", "2b", 0, 0.5, 0.7472], ["Si", "2a", 0, 0, 0.6065]], "relaxed_in": "r²SCAN", "starting_structure": "a calculated one from the Alexandria database"}, "ground_state": {"method": "r²SCAN", "program": "our DFT code", "energy_above_hull_meV_per_atom": 3, "magnetic_order": "none"}, "run_times": {"this_property": ["Our DFT code, r²SCAN single point with Bader charges (5 atoms, 864 k-points): 26 s on 4 vCPUs (AMD EPYC)."]}}